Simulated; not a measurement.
{"formula": "NaMnTiS3", "space_group": "P-1", "property": "refractive index and optical absorption", "method": {"name": "r²SCAN by independent particles, moved to HSE06's gap, without excitons, local fields, phonons or spin–orbit coupling", "program": "dft", "known_error": "We have no test on magnets, and in our tests on 54 other crystals with direct gaps over 1.2 eV, it missed the refractive index measured below the gap by 3% on average."}, "notes": ["HSE06 can hold up moments and open a false gap in a compound that is really a metal, as many with one d electron or a mixed valence are.", "The onsets share the error of HSE06's gap. In our tests on 44 magnetic insulators of 3d metals, HSE06 missed the measured gap, mostly an edge of absorption, by 0.7 eV on average, and was usually too wide.", "Coordinates of k are in the reciprocal axes of the conventional cell.", "The remaining notes are on the crystal's structure and ground state.", "r²SCAN can choose the wrong magnetic order, or give one to a crystal that really has none."], "caution": "Some of these results are doubtful; see the notes after them.", "values": {"refractive_index_at_long_wavelengths": 2.64, "electronic_permittivity": 7.04, "refractive_index_at_589_nm": 3.08, "refractive_index_at_589_nm_by_polarisation": {"nearly perpendicular to the bc plane": 2.43, "at 9° from b": 2.86, "nearly perpendicular to the ab plane": 3.96}, "birefringence_at_long_wavelengths": 0.542, "birefringence_at_589_nm": 1.527, "abbe_number": null, "onset_of_direct_absorption_at_1_per_μm_eV": 1.79, "onset_above_band_gap_eV": 0.17, "onset_of_direct_absorption_at_10_per_μm_eV": 1.84, "direct_absorption_at_589_nm_per_μm": 11, "efficiency_of_an_ideal_solar_cell_0.5_μm_thick_by_direct_absorption_percent": 24.5}, "structure": {"cell": {"a": 6.869, "b": 7.268, "c": 10.508, "alpha": 69.96, "beta": 83.79, "gamma": 74.33}, "sites": [["Na", "2i", 0.4808, 0.0267, 0.2009], ["Na", "2i", 0.481, 0.4804, 0.3035], ["Mn", "2i", 0.0644, 0.8554, 0.7432], ["Mn", "2i", 0.0687, 0.3535, 0.7612], ["Ti", "1a", 0, 0, 0], ["Ti", "1c", 0, 0.5, 0], ["Ti", "2i", 0.0018, 0.2509, 0.4884], ["S", "2i", 0.1471, 0.8395, 0.2484], ["S", "2i", 0.1561, 0.3399, 0.2485], ["S", "2i", 0.244, 0.4165, 0.5556], ["S", "2i", 0.2445, 0.7153, 0.9422], ["S", "2i", 0.2509, 0.9185, 0.5454], ["S", "2i", 0.2571, 0.21, 0.9516]], "relaxed_in": "r²SCAN", "starting_structure": "a calculated one from the Alexandria database"}, "ground_state": {"method": "r²SCAN", "program": "dft", "energy_above_hull_meV_per_atom": 91, "magnetic_order": "ferrimagnetic", "kind_of_order_is_decided_in_this_method": false}, "notes_on_the_results": {"notes": ["Every transition is moved up by 1.39 eV, which makes the least direct gap 1.75 eV, as in HSE06. The band gap in HSE06 is 1.62 eV, and without a phonon or the flip of a spin nothing is absorbed between the two.", "The transition across r²SCAN's least direct gap, at the zone-boundary point k = (0.5, 0, 0.5), is forbidden or nearly so: its Kane energy 2|p|²/m is under 0.01 eV. The first transition at that point whose mean Kane energy is 1 eV or more lies 2.00 eV higher. But absorption is strong just above that gap, so the transition across the least direct gap doesn't describe the edge.", "The polarisations' onsets lie close together: their spread, from where one reaches 1 per μm to where all do, is 0.01 eV.", "Up to 9 eV, the mean ε₂, smoothed by 0.1 eV, has 5 peaks, of which the lowest in energy and the most prominent are 3.1 at 2.2 eV, 6.0 at 3.2 eV, 5.8 at 3.8 eV and 5.8 at 6.1 eV.", "Light of 589 nm lies above the direct gap, so the index there is the real part of a complex one, which we haven't tested and which can change fast with the wavelength. The mean index doesn't rise from 656 nm to 486, where it is 3.08 and 2.91, so it has no Abbe number.", "The mean indices, the absorption, its onsets and the efficiency are from n and k averaged over the three principal polarisations, whose permittivities are the eigenvalues of the complex tensor. The electronic permittivity is the mean of those eigenvalues in the static limit, and so needn't be the mean index squared. At 589 nm the three polarisations have indices of 2.43, 2.86 and 3.96, and coefficients 4πk/λ of 1.8, 9.6 and 21 per μm. Where the polarisations differ much, a real film or powder can be far from their mean, depending on its grains' size and orientation.", "Sunlight (AM1.5G) offers 24.9 mA/cm² above the band gap of 1.62 eV, of which a film 500 nm thick on a mirror, with no reflection at its front, absorbs 20.2 by direct transitions. With only the radiative loss of a perfect absorber with that gap, a film's efficiency would be 24.5%. That is as uncertain as the absorption near the edge.", "The shift exceeds the gap that it corrects, so the strength of the absorption near the edge is uncertain. Where that absorption is strong, the index is uncertain too, even at long wavelengths. In a magnet one shift for all transitions is crude, and those within an ion's own shell, which colour many such crystals, are missing.", "The remaining notes are on the crystal's structure and ground state.", "The crystal's relaxation began in space group Cmcm with 12 atoms in the primitive cell, and didn't keep that symmetry.", "The magnetic order is undecided, since the runs disagree on how the lowest states rank.", "Against the structure on which the magnetic orders were first compared, the lowest one's relaxation strains the crystal by up to 2.4% and shifts atoms by up to 0.52 Å.", "Calculated moments can open a gap as narrow as this crystal's in one that is really a metal, as r²SCAN's do in TaSe₂, though a real gap may also be wider."]}, "run_times": {"this_property": ["HSE06 single point with band energies (24 atoms, 18 k-points, bands at 8 k-points, spin-polarised): 58 s on 16 vCPUs (AMD EPYC).", "r²SCAN single point with independent-particle optics (24 atoms, 90 k-points, 240 bands, k·p interpolation between the k-points, spin-polarised): 3.1 min on 16 vCPUs (Intel Xeon).", "r²SCAN single point with independent-particle optics (24 atoms, 90 k-points, 1 k-point for the optics, 69 empty bands, spin-polarised): 4.4 min on 16 vCPUs (Intel Xeon).", "Together these used 2.3 vCPU-hours."]}}